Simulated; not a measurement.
{"formula": "Cr2B", "space_group": "Fddd", "property": "surface energy and work function", "of": {"face": "(0 0 1)", "terminations": ["2 Cr, with Cr at 1.22 Å beneath it as cut", "Cr, with 2 B at 0.60 Å beneath it as cut"]}, "method": {"name": "r²SCAN on a slab", "program": "dft"}, "notes": ["The cut breaks 58.0 Cr–Cr (2.44 to 2.76 Å) and 25.8 Cr–B (2.17 to 2.21 Å) bonds per nm², for the two new faces together.", "The slab's two sides differ, so its energy and stress are their means, and any pair of numbers is in the order of the terminations.", "The slab is bare and stoichiometric. A learned potential (PET-OMat) chose its cut and starting positions, from which r²SCAN relaxed it, with its middle held.", "The remaining notes are on the crystal's structure and ground state.", "r²SCAN puts the magnetic metals Cr, Fe and Co too low in energy beside many of their compounds, so one that has been made can seem unstable, most of all where that element is among its competing phases.", "r²SCAN can give a metal moments that are too large, or that the real one lacks, and can choose the wrong order."], "caution": "Some of these results are doubtful; see the notes after them.", "structure": {"origin_choice": 2, "cell": {"a": 4.228, "b": 7.338, "c": 14.582}, "sites": [["Cr", "16f", 0.125, 0.2908, 0.125], ["Cr", "16g", 0.125, 0.125, 0.5412], ["B", "16g", 0.125, 0.125, 0.2505]], "relaxed_in": "r²SCAN", "starting_structure": "a calculated one from the Materials Project", "slab": {"atoms": 24, "thickness_A": 14.6, "surface_cell": {"a": 4.23, "b": 4.23, "gamma": 60.1}}}, "values": {"mean_surface_energy_J_per_m2": null, "work_function_eV": null}, "ground_state": {"method": "r²SCAN", "program": "dft", "energy_above_hull_meV_per_atom": 58, "magnetic_order": "antiferromagnetic"}, "notes_on_the_results": {"notes": ["The slab, or the cell that it's set against, may not have kept the crystal's state of spins and orbitals. So its figures are unreliable, and none is given as a value.", "The remaining notes are on the crystal's structure and ground state.", "In its magnetic order, a distortion shifts atoms by up to 0.02 Å, which is averaged out in the structure that is given."], "on_the_method": {"known_error": "None applies, since it gives no value."}}, "run_times": {"this_property": ["The learned potential PET-OMat, first guess at the structure, which DFT may not use (12 atoms): 9 s on 4 vCPUs (Intel Xeon).", "The learned potential PET-OMat, screening and relaxations of candidate slabs, 5 runs: from 42 s (at most 135 atoms, 1 face) to 5.1 min (at most 96 atoms, 13 faces) on 16 vCPUs, summing to 9.0 min.", "r²SCAN relaxation in a fixed cell, 3 runs (spin-polarised, cell with vacuum): from 19 min (36 atoms, 45 k-points, 5 steps) to 32 min (36 atoms, 45 k-points, 14 steps) on 16 vCPUs, summing to 70 min.", "r²SCAN single point, 6 runs (spin-polarised): from 5.7 min (12 atoms, 1,521 k-points) to 18 min (12 atoms, 1,872 k-points) on 16 vCPUs, summing to 61 min.", "Together these used 37 vCPU-hours.", "These runs were for 3 cuts of its faces together."]}}